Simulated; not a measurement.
{"formula": "MgAgAuGa", "space_group": "F-43m", "property": "Bader charges", "method": {"name": "r²SCAN, with Bader's analysis of the density", "program": "our DFT code", "known_error": "In our tests on over 100 crystals, our DFT code's and VASP's mean charges of an element differed by 0.01 e in the median, and by about 0.3 e at most, in perchlorates, where our DFT code's match a calculation with all the electrons."}, "notes": ["A Bader charge is not an oxidation state: in a salt it's usually smaller, and in an alloy it also counts how the atoms share the space.", "Our own script averages the atoms' charges, and gives any maximum of the density on a bond between two like atoms of a non-metal or metalloid to those atoms.", "Electrons between the atoms, as in an electride, count as an atom's unless the density has a maximum there.", "The values leave out spin–orbit coupling."], "values": {"mean_charges_e": {"Mg": 1.63, "Ag": -0.48, "Au": -1.36, "Ga": 0.22}, "mean_basin_volumes_Å3": {"Mg": 5.6, "Ag": 20.4, "Au": 25.9, "Ga": 15.6}}, "structure": {"cell": {"a": 6.465}, "sites": [["Mg", "4a", 0, 0, 0], ["Ag", "4c", 0.25, 0.25, 0.25], ["Au", "4d", 0.75, 0.75, 0.75], ["Ga", "4b", 0.5, 0.5, 0.5]], "relaxed_in": "r²SCAN", "starting_structure": "a calculated one from the Alexandria database"}, "ground_state": {"method": "r²SCAN", "program": "our DFT code", "energy_above_hull_meV_per_atom": 65, "magnetic_order": "none"}, "run_times": {"this_property": ["Our DFT code, r²SCAN single point with Bader charges (4 atoms, 15×15×15 k-mesh): 16 s on 4 vCPUs (AMD EPYC)."]}}